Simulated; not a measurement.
{"formula": "KYCdBr6", "space_group": "P-31c", "property": "orbital make-up of the electronic states", "method": {"name": "r²SCAN+rVV10, with Löwdin's projections of the states", "program": "our DFT code", "known_error": "In our tests on 61 crystals, our DFT code and VASP agreed within 0.05 eV on a centre and 1 point on a share nine times in ten, but another choice of orbitals often changes a share by 10 to 60% of itself, and typically moves a centre by 0.1 eV, or by 0.3 for an early metal's d and 0.7 for a metal's p."}, "notes": ["Our DFT code projects the states on free atoms' orbitals, made orthogonal by Löwdin's method, and our own script averages over energy, so counts and shares are approximate.", "A shell's centre is the mean energy of the middle 80% of its filled states, over all its element's atoms, and its marks are the means around their 10% and 90% points. Its count includes its share of the bonds, so a formally empty shell has one too.", "In our tests against measurement (in arXiv:1505.05245 and arXiv:2007.11150), r²SCAN put the d states of Zn and Cd 1.6 to 3.2 eV too high.", "Energies are from the valence-band top, and states are counted down to −17 eV. A shell may have gaps between its marks, so its centre is a mean and needn't be a level. Weight in a distant band can pull a mark far out, and the centre too.", "The shares of the highest filled and the lowest empty state are means over any states that are degenerate with them. Those within 0.3 eV can differ, since a flatter band nearby can outweigh that state.", "The d shell of Y is wide enough to take in part of the neighbours' states, so its weight in the filled states can be too high.", "These states are calculated without spin–orbit coupling, which would split Br 4p.", "The remaining notes are on the crystal's structure and ground state.", "The gap of a halide in r²SCAN+rVV10 is typically 25 to 35% too narrow, by our tests."], "caution": "Some of these results are doubtful; see the notes after them.", "values": {"filled_shells": {"K 3p": {"electrons_per_atom": 6.0, "centre_eV": -11.59, "lower_mark_eV": -11.6, "upper_mark_eV": -11.6}, "Y 4d": {"electrons_per_atom": 1.6, "centre_eV": null, "lower_mark_eV": null, "upper_mark_eV": -0.7}, "Cd 4d": {"electrons_per_atom": 10.0, "centre_eV": -6.77, "lower_mark_eV": -6.8, "upper_mark_eV": -6.7}, "Br 4p": {"electrons_per_atom": 5.5, "centre_eV": -1.07, "lower_mark_eV": -2.3, "upper_mark_eV": -0.2}}, "shares_within_0.3_eV_of_the_valence_band_top_percent": {"Br 4p": 97, "Cd 4d": 2, "the rest": 1}, "shares_within_0.3_eV_of_the_conduction_band_bottom_percent": {"Y 4d": 36, "Br 4p": 13, "the rest": 52}, "shares_of_the_highest_filled_state_percent": {"Br 4p": 97, "Cd 4d": 2}, "shares_of_the_lowest_empty_state_percent": {"Y 4d": 23, "Br 4p": 10, "the rest": 67}}, "structure": {"cell": {"a": 7.175, "c": 13.821}, "sites": [["K", "2b", 0, 0, 0], ["Y", "2c", "1/3", "2/3", 0.25], ["Cd", "2d", "2/3", "1/3", 0.25], ["Br", "12i", -0.0021, 0.3681, 0.1333]], "relaxed_in": "r²SCAN+rVV10", "starting_structure": "a calculated one from the Alexandria database"}, "ground_state": {"method": "r²SCAN+rVV10", "program": "our DFT code", "energy_above_hull_meV_per_atom": 26, "magnetic_order": "none"}, "notes_on_the_results": {"notes": ["Part of Y 4d lies far down, among the s bands, which pull its lower mark down to −13.0 eV, and can pull its centre too, which comes out at −2.72 eV, so neither is given as a value.", "The highest energy at which K 3p holds most of the states is −11.56 eV, and the next band begins 4.70 eV above that.", "The rest of the states lies in shells that aren't named, such as most elements' outer s, or in no orbital, as between the atoms. At the conduction-band bottom it is so large that the named shells are a poor description. Most metals' empty p shells aren't projected on, so their neighbours' counts and shares take in part of that weight."]}, "run_times": {"this_property": ["Our DFT code, r²SCAN+rVV10 single point with density of states (18 atoms, 48 k-points, 324-point k-mesh for the density of states): 43 s on 16 vCPUs (Intel Xeon)."]}}